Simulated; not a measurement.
{"title": "Cl* + H* → HCl(g), at neighbouring atoms of two dimers in one row (Si–Cl and Si–H) on Si₀.₇₅Ge₀.₂₅(001)-2×1", "sort": "recombinative desorption", "process": "epitaxy on Si₀.₇₅Ge₀.₂₅ from the vapour, or its doping, pretreatment or contamination", "equation": "Cl* + H* → HCl(g)", "surface": "Si₀.₇₅Ge₀.₂₅(001)-2×1: rows of dimers, eight to a cell. It is clean but for the reacting site. The site is neighbouring atoms of two dimers in one row (Si and Si), of which the first bears Cl and the second H. In the equation, * marks a group on the surface.", "series": [{"series": "recombinative desorption, as the crystal changes (reaction: Cl* + H* → HCl(g); face: (001)-2×1; cover of the other sites: none; site: neighbouring atoms of two dimers in one row)", "what_changes": "the crystal", "here": "Si₀.₇₅Ge₀.₂₅, at neighbouring atoms of two dimers in one row (Si–Cl and Si–H)"}, {"series": "recombinative desorption, as the strain changes (reaction: Cl* + H* → HCl(g); crystal: Si₀.₇₅Ge₀.₂₅; face: (001)-2×1; cover of the other sites: none; at neighbouring atoms of two dimers in one row (Si–Cl and Si–H))", "what_changes": "the strain", "here": "none"}, {"series": "recombinative desorption, as the reaction changes (crystal: Si₀.₇₅Ge₀.₂₅; face: (001)-2×1; cover of the other sites: none; site: neighbouring atoms of two dimers in one row)", "what_changes": "the reaction", "here": "Cl* + H* → HCl(g), at neighbouring atoms of two dimers in one row (Si–Cl and Si–H)"}, {"series": "recombinative desorption, as the site changes (reaction: Cl* + H* → HCl(g); crystal: Si₀.₇₅Ge₀.₂₅; face: (001)-2×1; cover of the other sites: none)", "what_changes": "the site", "here": "at neighbouring atoms of two dimers in one row (Si–Cl and Si–H)"}, {"series": "recombinative desorption, as the cover of the other sites changes (reaction: Cl* + H* → HCl(g); crystal: Si₀.₇₅Ge₀.₂₅; face: (001)-2×1; at neighbouring atoms of two dimers in one row (Si–Cl and Si–H))", "what_changes": "the cover of the other sites", "here": "none"}], "method": {"slab": "The slab has 7 atomic layers, and was built at the weighted mean of the r²SCAN+rVV10 lattice constants of Si and Ge. Its atoms are in one fixed random arrangement, apart from the site's, and other arrangements would give other values. Its lowest two layers are held, as is the underside's ending of H. The top's reconstruction and cover were chosen, and weren't tested against others. For this record DFT relaxed all but the 64 held atoms of the slab's 146 (Ge₂₈Si₈₄H₃₃Cl), in a periodic cell of 15.53 by 15.53 Å at 90° (2.41 nm²) that is 22.5 Å high.", "dft": "Plane-wave PAW DFT in our DFT code, with a cutoff of 510 eV (around which the plane waves fade out), the single k-point (0.25, 0.25), Gaussian smearing of 0.02 eV and a dipole correction. Each gas is one molecule in a box, at the same cutoff. Structures were converged on r²SCAN+rVV10's own forces, to 0.03 eV/Å unless a doubt says otherwise, by our optimiser, in which a learned potential only chooses the next point. Each energy is then a single point with a search for lower electronic states, magnetic ones included. The values in HSE06-D3(BJ), rev-vdW-DF2 and RPBE are such single points on r²SCAN+rVV10's structures, and not those methods' own minima or saddles. RPBE has no dispersion term, so can put a state that dispersion binds, as it does a large adsorbed molecule, far too high.", "search": "Paths were searched with the potential PET-MAD (PET-MAD-S 1.6, learned from r²SCAN without spin), with D3(BJ) added. From 1 choice of reacting atoms it relaxed 80 poses with the bonds half made, tried to climb from 1 of them to saddles, and drove the bonds from 10 other starts, and found 10 paths, repeats included. One of the lowest paths was then tried in DFT. A lower path, or another reaction altogether, may exist.", "zero_point_terms": "They are harmonic, from the vibrations of 9 atoms at and around the reacting bonds, with all the others held. Each is for r²SCAN+rVV10's own states, and needn't suit a method whose value is between others."}, "known_errors": ["This sort of step missed our check against measurements. Against 6 measured barriers to the desorption of H₂ from Si, Ge and diamond, and of HCl and HBr from Ge, with zero-point terms added and the lowest of our mechanisms for each, r²SCAN+rVV10 was off by 0.33 eV on average (15% of their mean size), and too high in 4. On the same structures the error was 0.34 eV (15%) in HSE06-D3(BJ), 0.43 eV (19%) in rev-vdW-DF2, 0.49 eV (21%) in RPBE. Of 8 differences over 0.3 eV between those cases, r²SCAN+rVV10 had the right sign in 8, and was off by 0.63 eV (39%) on average. Most of the references rest on desorption peaks with an assumed prefactor, and are uncertain by about 15%. The largest misses, on diamond, are each for one mechanism. ", "In 94 random steps of this kind, a second search with two to four times the tries found a path more than 0.1 eV lower, or one with no barrier, in 6, where barriers averaged 1.0 eV. Six slower ones hadn't ended, and neither search can find a mechanism that wasn't among its routes.", "On our structures, mostly of non-metals, VASP's single points repeated 133 of r²SCAN+rVV10's barriers to 0.008 eV on average (1% of their mean size), and 159 reaction energies to 0.012 eV (1%). A finer k-mesh moved such values by under 0.01 eV on average (under 1%), and by 0.17 eV at most.", "Energies are electronic ones, extrapolated to no smearing, with no zero-point, thermal or entropy terms and no spin–orbit coupling. They hold for this slab and coverage, and the slab's size wasn't varied for this case."], "reacting_bonds": {"site_and_mechanism": "the two groups join and leave", "bonds_to_form": ["Cl146–H145"], "bonds_to_break": ["Si15–H145"], "bonds_free_to_break_or_stay": ["Si11–Cl146"]}, "outcome": "No saddle was found. The atoms were dragged into the product's bonding, and fell out of it when they were let go. So as far as it was followed, the step needs only the rise to the products apart. The rest of the way to the gas wasn't calculated.", "values": [{"quantity": "rise with no saddle", "definition": "The energy of the products apart less that of the surface before the step. r²SCAN+rVV10 found no saddle on the way. The other methods didn't test for one.", "eV": {"r²SCAN+rVV10": 2.68, "HSE06-D3(BJ)": 2.56, "rev-vdW-DF2": 2.43, "RPBE": 2.09}, "agreement": "The slab's 3 methods with dispersion span 0.25 eV, or 9% of r²SCAN+rVV10's value.", "zero_point_term_to_add_eV": {"r²SCAN+rVV10": -0.08}}, {"quantity": "reaction energy", "definition": "The energy of the products apart less that of the surface before the step. It's negative where the step releases energy. The surface after is the lowest of 3 relaxed forms.", "eV": {"r²SCAN+rVV10": 2.68, "HSE06-D3(BJ)": 2.56, "rev-vdW-DF2": 2.43, "RPBE": 2.09}, "agreement": "The slab's 3 methods with dispersion agree on the sign, and span 0.25 eV, or 9% of r²SCAN+rVV10's value. RPBE, without dispersion, has the same sign as r²SCAN+rVV10.", "zero_point_term_to_add_eV": {"r²SCAN+rVV10": -0.08}}], "notes": ["HSE06-D3(BJ)'s values are less sure, since the program warned of the surface before the step and the surface after the step (dispersion reference change)."], "states": {"about": "All of these are r²SCAN+rVV10's, unless a key names another method. An atom's number is its place in the cell, and a bonded neighbour is any atom within about 1.3 times the sum of the covalent radii, which at a saddle can be a mere contact. Energies count from the surface before the step, with any arriving gas far away. Stiff vibrations are the harmonic ones above 1300 cm⁻¹, of the atoms around the reacting bonds alone. Bader's charges are left out where their basins were doubtful, and on a slab with covalent bonds between like atoms, where their signs can mislead. Löwdin's are on another scale, and are too positive by the electrons that their orbitals miss, as their mean shows. A slab's gap and edges are those of the whole thin slab at its k-points, surface states and underside included, so they aren't the material's own. Those points omit Γ, so they can overstate even the slab's gap, and serve only to compare states. Where a molecule has no bound empty level, its LUMO is a state of its box. The dipole is the whole cell's, and is positive where its positive end is on top.", "in_order": [{"state": "the surface before the step", "is": "a minimum", "energy_eV": 0.0, "lengths_Å": {"Cl146–H145": 3.86, "Si15–H145": 1.49, "Si11–Cl146": 2.09}, "stiff_vibrations_per_cm": [2178], "bonded_neighbours_Å": {"Si11": "Cl146 2.09, Si27 2.35, Ge23 2.40, Ge12 2.51", "Si15": "H145 1.49, Si27 2.35, Si31 2.36, Si16 2.39", "H145": "Si15 1.49", "Cl146": "Si11 2.09"}, "loewdin_charges_e": {"Si11": 0.39, "Si15": 0.18, "H145": -0.03, "Cl146": -0.25, "mean of all atoms": 0.04}, "gap_eV": {"r²SCAN+rVV10": 0.63, "HSE06-D3(BJ)": 0.98}, "band_edges_from_the_vacuum_eV": {"r²SCAN+rVV10": {"highest_filled": -5.37, "lowest_empty": -4.74}, "HSE06-D3(BJ)": {"highest_filled": -5.51, "lowest_empty": -4.53}}, "dipole_e_Å": -0.35}, {"state": "the path's start", "is": "a minimum", "energy_eV": 0.0, "lengths_Å": {"Cl146–H145": 3.86, "Si15–H145": 1.49, "Si11–Cl146": 2.09}}, {"state": "the path's end", "is": "no minimum, but the point to which the atoms were dragged", "energy_eV": 2.52, "lengths_Å": {"Cl146–H145": 1.28, "Si15–H145": 3.55, "Si11–Cl146": 4.1}}, {"state": "the surface after the step", "is": "a minimum", "bonded_neighbours_Å": {"Si11": "Si27 2.33, Ge23 2.36, Ge12 2.44", "Si15": "Si16 2.34, Si27 2.38, Si31 2.39"}, "loewdin_charges_e": {"Si11": 0.28, "Si15": -0.13, "mean of all atoms": 0.04}, "gap_eV": {"r²SCAN+rVV10": 0.59, "HSE06-D3(BJ)": 0.97}, "band_edges_from_the_vacuum_eV": {"r²SCAN+rVV10": {"highest_filled": -5.29, "lowest_empty": -4.7}, "HSE06-D3(BJ)": {"highest_filled": -5.44, "lowest_empty": -4.47}}, "dipole_e_Å": -0.27}, {"state": "the leaving gas", "is": "a molecule of HCl", "lengths_Å": {"Cl146–H145": 1.28}, "stiff_vibrations_per_cm": [2975], "bonded_neighbours_Å": {"H145": "Cl146 1.28", "Cl146": "H145 1.28"}, "loewdin_charges_e": {"H145": 0.28, "Cl146": -0.19, "mean of all atoms": 0.05}, "homo_lumo_gap_eV": {"r²SCAN+rVV10": 7.77, "HSE06-D3(BJ)": 8.29}}]}, "structures": {"about": "Positions in Å of the reacting groups and the atoms that hold them, with the vacuum along +z. The slab is periodic in its plane, so two bonded atoms may be printed a cell apart. The minima and saddles are r²SCAN+rVV10's.", "the path's start": "Si11 8.57 7.81 15.12; Ge12 11.05 7.76 15.48; Si15 8.49 11.64 15.02; Si16 10.84 11.61 14.61; Ge23 7.90 5.81 13.97; Si27 7.89 9.68 13.87; Si31 7.85 13.56 13.82; H145 8.15 11.69 16.47; Cl146 7.65 7.89 16.99", "the surface after the step": "Si11 8.79 7.81 14.66; Ge12 11.09 7.77 15.48; Si15 8.42 11.66 15.33; Si16 10.65 11.62 14.61; Ge23 7.86 5.75 13.97; Si27 7.91 9.82 13.90; Si31 7.90 13.48 13.86"}, "run_times": ["relaxations with the learned potential PET-MAD and D3(BJ) (146 atoms): 128 s on 8 vCPUs (Intel Xeon).", "r²SCAN+rVV10 relaxation in our DFT code, with the learned potential PET-MAD choosing the steps, 9 runs (144 to 148 atoms): 64 to 247 s each on 16 vCPUs (AMD EPYC).", "r²SCAN+rVV10 single point in our DFT code, with a search for lower electronic states, 11 runs (144 to 146 atoms): 192 to 426 s each on 16 vCPUs (AMD EPYC).", "search for the step's paths with the learned potential PET-MAD and D3(BJ) (146 atoms): 1,149 s on 16 vCPUs (AMD EPYC).", "r²SCAN+rVV10 search for saddles and their ends in our DFT code, with the learned potential PET-MAD choosing the steps (146 atoms): 3,408 s on 16 vCPUs (AMD EPYC).", "r²SCAN+rVV10 relaxation of a molecule in our DFT code, with the learned potential PET-MAD choosing the steps (2 atoms): 12 s on 8 vCPUs (AMD EPYC).", "r²SCAN+rVV10 single point of a molecule in our DFT code, with a search for lower electronic states (2 atoms): 12 s on 8 vCPUs (AMD EPYC).", "rev-vdW-DF2 single point of a molecule in our DFT code, with a search for lower electronic states (2 atoms): 22 s on 8 vCPUs (AMD EPYC).", "RPBE single point of a molecule in our DFT code, with a search for lower electronic states (2 atoms): 16 s on 8 vCPUs (Intel Xeon).", "HSE06-D3(BJ) single point of a molecule in our DFT code, with a search for lower electronic states (2 atoms): 21 s on 8 vCPUs (AMD EPYC).", "rev-vdW-DF2 single point in our DFT code, with a search for lower electronic states, 2 runs (144 to 146 atoms): 91 to 101 s each on 16 vCPUs (AMD EPYC, Intel Xeon).", "RPBE single point in our DFT code, with a search for lower electronic states, 2 runs (144 to 146 atoms): 82 to 89 s each on 16 vCPUs (AMD EPYC).", "HSE06-D3(BJ) single point in our DFT code, with a search for lower electronic states, 2 runs (144 to 146 atoms): 25 to 28 s each on one H200.", "r²SCAN+rVV10 force constants by finite differences in our DFT code, 2 runs (144 to 146 atoms): 824 to 971 s each on 16 vCPUs (AMD EPYC).", "r²SCAN+rVV10 force constants by finite differences in our DFT code (2 atoms): 42 s on 8 vCPUs (Intel Xeon)."]}